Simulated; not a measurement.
{"material": "amorphous SiO₂/largely crystalline HfO₂ with an oxide layer of Cs, at 3.6×10¹⁴ cations/cm²", "family": "thinner and thicker dipole layers between amorphous silica and largely crystalline hafnia", "design": {"dopant": "Cs", "codopant": null, "share": 50, "cations": 4}, "added_cations_1e14_per_cm2": {"Cs": 3.63}, "method": "Learned potentials made this structure. NEP89 quenched the two films, and PET-MAD relaxed them, and then, with every mass set to 25 u, melted the middle of the stack at 5000 K, held it at 3200 K for 4.5 ps, cooled it to 1400 K in 9 ps and then to 100 K, and relaxed it. r²SCAN at 500 eV (PAW, Γ point, dipole correction) then relaxed it for up to 12 steps, towards 0.12 eV/Å. Atoms tagged 0 stayed where the potentials put them, and those tagged 2 moved as one body. The undoped stacks' and crystalline oxides' values were calculated beforehand in the DFT code, with the same PAW files. A threshold shift is the vacuum step of a blank, which is the same stack with a layer of HfO₂, less this stack's. The blank's layer has as many cations as this one. What HSE06 adds to the blank is taken from a blank with eight. No cell was tested for whether bonds still join the silica to the hafnia.", "check_against_measurements": "At this dose the method failed its check. With La, Al and Y, mean shifts from the blank were 0.165 V off, where predicting no shift gives 0.166, though the three came out in the measured order. From the stack with no layer, which wasn't the check's zero, they were 0.05 V off. The measured values were interpolated or scaled from other doses, and the other elements and quantities are unchecked at this one. No measured shift was compared for Cs.", "limits": "There is no silicon channel, gate metal or fixed charge, and the layer was put at the interface by hand. The potentials have no explicit long-range electrostatics. PET-MAD's energies favour large dipoles more than r²SCAN's do, so it probably exaggerates differences between layers. The slab's free faces can set its gap. The melt's height is fixed by an assumed volume for each oxide, which the added thickness mostly repeats.", "note": "This is one small glass. Its step scatters from glass to glass by 0.6 to 1.2 V, depending on the layer, so only the mean of many is a prediction. A state's shares are as the DFT code divides it among the atoms, and another division would give other shares.", "zero_of_the_shifts": "The blank only adds HfO₂ to HfO₂, which should shift nothing, yet its vacuum step lies 0.21 ± 0.05 V from that of the stack with no layer, for an unknown cause. So the zero of these shifts is unsure by about that much, and those from the blank were mostly more negative than the measured ones.", "threshold_shift_of_all_cells_V": {"mean": -1.535, "standard_error": 0.116, "cells": 126, "mean_from_the_stack_with_no_layer": -1.317}, "r2SCAN": {"vacuum_step_hafnia_less_silica_eV": 0.58, "slab_gap_eV": 2.859, "highest_filled_state_shares": {"Si": 0.0, "O": 0.95, "Hf": 0.05, "Cs": 0.0}, "lowest_empty_state_shares": {"Si": 0.39, "O": 0.56, "Hf": 0.01, "Cs": 0.04}, "threshold_shift_V": -2.552, "largest_force_left_eV_per_angstrom": 0.069, "dopants": {"Cs": {"effective_coordination_number": 5.9, "oxygen_bond_angstrom": 3.106, "share_of_its_oxygens_on_Si": 0.58, "share_of_its_oxygens_on_Hf": 0.5}}, "Si_O_Si_bridges": 45, "oxygens_on_one_Si": 5, "O_O_bonds": 0}, "structure_from_the_learned_potentials": {"cell_angstrom": [10.5, 10.5, 28.0], "elements": "Si O O O O O Si Si Si O O Si O O O O Si O Si O O Si Si O O O Si O O Si O O Si Si O Si O Si O O Si Si Si O O O O O Si O O O O O O O O O Si O O O Si O Si O Si O O O Si O Hf Hf Hf O O O O O O O O O O O O Hf Hf Hf O O Hf Hf Hf O Hf Hf O Hf Hf O O O O O Hf O O O Hf Hf O Hf O O O Hf O Hf O O O O O O O O Hf O O O O O O Hf Hf Hf O Hf O O O O Cs O Cs O Cs Cs", "tags": "111000101110100101011000000101000111100011001001010100101011011010010101222211222112211111121122212121211122111121112212211112222212212122211122111111", "positions_angstrom": [[9.971, 6.501, 10.828], [9.099, 5.602, 9.699], [4.174, 10.136, 9.484], [1.648, 9.165, 5.395], [3.771, 7.743, 5.017], [7.476, 1.032, 5.658], [2.682, 2.101, 11.776], [8.667, 5.42, 8.072], [6.348, 6.315, 13.797], [1.622, 3.259, 11.45], [5.787, 3.822, 10.846], [5.131, 8.196, 5.804], [1.954, 9.485, 10.879], [7.151, 5.95, 7.952], [3.136, 3.356, 6.961], [5.695, 6.529, 10.677], [9.757, 3.975, 6.049], [10.016, 4.11, 13.482], [4.71, 3.02, 6.933], [3.818, 2.124, 10.676], [1.966, 4.353, 9.078], [0.182, 9.459, 6.011], [2.316, 7.725, 5.714], [6.136, 0.165, 7.681], [9.752, 8.157, 5.674], [8.655, 4.036, 7.238], [6.038, 0.501, 6.121], [10.196, 8.065, 10.386], [9.465, 2.635, 5.244], [1.987, 4.672, 10.644], [4.958, 1.707, 5.995], [1.26, 6.576, 5.294], [10.224, 6.617, 5.859], [3.407, 9.046, 10.434], [2.689, 1.277, 13.053], [5.269, 2.508, 10.036], [7.85, 5.007, 17.149], [5.891, 5.716, 6.963], [1.317, 1.88, 8.262], [0.708, 3.971, 6.766], [5.794, 10.316, 9.269], [5.064, 5.208, 11.391], [0.189, 0.71, 8.421], [9.818, 6.382, 7.43], [6.518, 7.721, 12.807], [0.458, 9.828, 7.587], [9.933, 0.17, 5.296], [6.207, 1.179, 10.134], [9.016, 1.282, 6.012], [10.326, 9.884, 12.433], [6.062, 6.858, 5.789], [10.426, 0.273, 9.944], [9.345, 1.273, 7.632], [4.539, 5.926, 7.854], [3.415, 7.63, 9.644], [2.402, 7.455, 7.324], [9.438, 6.485, 12.356], [9.585, 5.311, 5.121], [0.276, 9.498, 10.996], [3.482, 5.04, 11.108], [4.741, 8.423, 7.375], [4.388, 8.718, 11.709], [9.301, 5.481, 13.739], [5.104, 2.772, 8.477], [5.846, 8.023, 11.344], [5.697, 9.625, 5.298], [1.774, 3.389, 7.831], [0.967, 5.832, 10.945], [5.662, 4.224, 6.363], [5.188, 5.44, 12.986], [3.788, 7.325, 8.131], [6.446, 9.047, 10.158], [4.411, 4.556, 22.543], [7.911, 9.809, 22.561], [6.161, 1.892, 21.446], [7.911, 0.777, 21.168], [2.629, 7.42, 19.354], [0.903, 10.256, 17.256], [6.163, 8.514, 22.93], [4.412, 3.303, 20.958], [7.915, 8.558, 20.976], [9.716, 6.213, 15.164], [7.649, 5.387, 13.715], [6.159, 5.704, 22.975], [6.158, 0.458, 22.982], [4.39, 2.202, 17.343], [6.146, 2.176, 19.302], [2.656, 6.175, 17.761], [4.421, 8.812, 18.826], [6.128, 6.217, 17.365], [6.16, 7.417, 19.177], [4.411, 0.776, 21.161], [9.64, 6.144, 17.276], [0.892, 3.618, 18.812], [4.411, 9.81, 22.558], [0.911, 0.777, 21.162], [0.911, 4.558, 22.548], [7.885, 3.66, 18.748], [4.413, 8.556, 20.974], [6.162, 0.918, 17.742], [7.91, 4.556, 22.546], [1.017, 4.988, 17.236], [2.661, 0.46, 22.979], [7.926, 10.248, 17.273], [2.649, 9.922, 19.117], [4.309, 5.011, 17.222], [2.663, 7.146, 21.455], [9.658, 3.264, 22.921], [6.172, 9.95, 19.101], [7.91, 2.184, 17.354], [4.419, 3.62, 18.796], [0.877, 8.768, 18.808], [9.664, 8.516, 22.931], [7.929, 8.75, 18.799], [9.677, 7.407, 19.199], [0.923, 2.208, 17.342], [7.912, 6.032, 21.163], [9.66, 1.895, 21.45], [4.262, 7.507, 17.332], [9.663, 7.147, 21.456], [2.663, 5.705, 22.976], [9.66, 9.947, 19.119], [9.677, 2.177, 19.318], [1.004, 7.483, 17.264], [2.66, 4.689, 19.164], [2.662, 3.265, 22.914], [0.906, 3.304, 20.964], [9.662, 0.46, 22.983], [2.661, 1.893, 21.444], [7.911, 3.304, 20.961], [6.136, 4.717, 18.942], [9.661, 5.705, 22.976], [0.913, 6.029, 21.162], [4.399, 10.261, 17.269], [0.912, 8.555, 20.974], [9.659, 0.92, 17.765], [0.911, 9.811, 22.557], [6.162, 7.147, 21.454], [6.16, 3.262, 22.915], [2.66, 0.904, 17.775], [9.648, 4.697, 18.873], [5.957, 6.669, 15.29], [4.412, 6.029, 21.157], [2.661, 8.517, 22.928], [8.739, 8.988, 14.606], [2.656, 2.156, 19.321], [1.955, 3.741, 14.818], [7.952, 7.498, 17.243], [2.702, 9.019, 14.476], [8.841, 2.101, 11.969]]}, "structure_after_r2SCAN": {"cell_angstrom": [10.5, 10.5, 28.0], "elements": "Si O O O O O Si Si Si O O Si O O O O Si O Si O O Si Si O O O Si O O Si O O Si Si O Si O Si O O Si Si Si O O O O O Si O O O O O O O O O Si O O O Si O Si O Si O O O Si O Hf Hf Hf O O O O O O O O O O O O Hf Hf Hf O O Hf Hf Hf O Hf Hf O Hf Hf O O O O O Hf O O O Hf Hf O Hf O O O Hf O Hf O O O O O O O O Hf O O O O O O Hf Hf Hf O Hf O O O O Cs O Cs O Cs Cs", "tags": "111000101110100101011000000101000111100011001001010100101011011010010101222211222112211111121122212121211122111121112212211112222212212122211122111111", "positions_angstrom": [[9.993, 6.59, 10.723], [9.117, 5.614, 9.665], [4.154, 10.161, 9.437], [1.648, 9.165, 5.395], [3.771, 7.743, 5.017], [7.476, 1.032, 5.658], [2.67, 2.202, 11.807], [8.667, 5.42, 8.072], [6.429, 6.429, 13.605], [1.574, 3.296, 11.386], [5.788, 3.825, 10.803], [5.131, 8.196, 5.804], [1.968, 9.548, 10.876], [7.151, 5.95, 7.952], [3.136, 3.356, 6.961], [5.63, 6.515, 10.5], [9.757, 3.975, 6.049], [10.214, 4.526, 13.537], [4.71, 3.02, 6.933], [3.8, 2.142, 10.699], [1.963, 4.384, 9.048], [0.182, 9.459, 6.011], [2.316, 7.725, 5.714], [6.136, 0.165, 7.681], [9.752, 8.157, 5.674], [8.655, 4.036, 7.238], [6.038, 0.501, 6.121], [10.267, 8.132, 10.235], [9.465, 2.635, 5.244], [1.97, 4.71, 10.613], [4.958, 1.707, 5.995], [1.26, 6.576, 5.294], [10.224, 6.617, 5.859], [3.405, 9.076, 10.409], [2.691, 1.512, 13.158], [5.253, 2.497, 10.039], [7.778, 5.734, 16.798], [5.891, 5.716, 6.963], [1.317, 1.88, 8.262], [0.708, 3.971, 6.766], [5.774, 10.328, 9.241], [5.065, 5.222, 11.306], [0.189, 0.71, 8.421], [9.818, 6.382, 7.43], [6.675, 7.708, 12.51], [0.458, 9.828, 7.587], [9.933, 0.17, 5.296], [6.183, 1.167, 10.139], [9.016, 1.282, 6.012], [10.31, 9.897, 12.384], [6.062, 6.858, 5.789], [10.423, 0.32, 9.939], [9.345, 1.273, 7.632], [4.539, 5.926, 7.854], [3.362, 7.657, 9.622], [2.402, 7.455, 7.324], [9.384, 6.671, 12.188], [9.585, 5.311, 5.121], [0.284, 9.535, 10.952], [3.468, 5.032, 11.098], [4.741, 8.423, 7.375], [4.444, 8.726, 11.619], [9.339, 5.826, 13.654], [5.104, 2.772, 8.477], [5.861, 8.004, 11.162], [5.697, 9.625, 5.298], [1.774, 3.389, 7.831], [0.972, 5.895, 10.886], [5.662, 4.224, 6.363], [5.262, 5.49, 12.875], [3.788, 7.325, 8.131], [6.455, 9.023, 9.992], [4.302, 5.337, 22.089], [7.802, 10.59, 22.107], [6.052, 2.673, 20.992], [7.802, 1.558, 20.715], [2.537, 8.208, 18.906], [0.793, 10.973, 16.788], [6.053, 9.295, 22.476], [4.303, 4.084, 20.504], [7.806, 9.339, 20.522], [9.621, 6.856, 14.872], [7.711, 5.468, 13.625], [6.05, 6.484, 22.522], [6.048, 1.238, 22.528], [4.277, 2.937, 16.87], [6.033, 2.93, 18.837], [2.558, 6.903, 17.38], [4.317, 9.56, 18.372], [6.036, 6.907, 17.044], [6.049, 8.188, 18.766], [4.302, 1.557, 20.707], [9.558, 6.87, 16.978], [0.807, 4.341, 18.37], [4.301, 10.591, 22.104], [0.801, 1.558, 20.708], [0.802, 5.338, 22.094], [7.795, 4.376, 18.328], [4.304, 9.337, 20.52], [6.051, 1.657, 17.289], [7.8, 5.337, 22.092], [0.942, 5.709, 16.818], [2.552, 1.241, 22.525], [7.811, 10.986, 16.801], [2.541, 10.691, 18.658], [4.182, 5.718, 16.816], [2.553, 7.927, 21.001], [9.548, 4.045, 22.468], [6.066, 10.712, 18.652], [7.805, 2.928, 16.903], [4.301, 4.337, 18.362], [0.772, 9.542, 18.369], [9.555, 9.297, 22.478], [7.815, 9.526, 18.362], [9.573, 8.181, 18.767], [0.828, 2.932, 16.886], [7.802, 6.812, 20.709], [9.551, 2.676, 20.996], [4.184, 8.215, 16.898], [9.553, 7.928, 21.002], [2.554, 6.486, 22.522], [9.549, 10.72, 18.657], [9.57, 2.937, 18.847], [0.897, 8.207, 16.864], [2.557, 5.446, 18.773], [2.553, 4.045, 22.46], [0.797, 4.085, 20.51], [9.553, 1.24, 22.529], [2.552, 2.674, 20.99], [7.801, 4.085, 20.507], [6.023, 5.448, 18.539], [9.552, 6.486, 22.522], [0.803, 6.81, 20.708], [4.302, 10.984, 16.819], [0.802, 9.336, 20.52], [9.556, 1.673, 17.298], [0.802, 10.592, 22.103], [6.052, 7.928, 21.0], [6.051, 4.043, 22.461], [2.555, 1.633, 17.302], [9.573, 5.443, 18.498], [5.955, 7.05, 14.961], [4.303, 6.81, 20.704], [2.552, 9.298, 22.474], [8.237, 9.483, 14.294], [2.555, 2.915, 18.844], [2.363, 4.431, 14.569], [7.831, 8.221, 16.85], [2.112, 9.331, 14.337], [9.014, 2.42, 12.25]]}, "run_times": ["melt and quench of 2 cells with the learned potential PET-MAD, 64 runs (150 atoms): 2,106 to 4,467 s each on 4 vCPUs (AMD EPYC, Intel Xeon).", "r²SCAN relaxation, 127 runs (150 atoms): 109 to 1,030 s each on 16 vCPUs (AMD EPYC, Intel Xeon).", "HSE06 single point, 4 runs (150 atoms): 405 to 669 s each on 16 vCPUs (AMD EPYC, Intel Xeon)."]}